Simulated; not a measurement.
{"subject": "A step of wet etching: the Si–N bond of Si(NH₂)₃–NH₂, attacked in water by H₃O⁺ (hydrolysis), with no further water molecules", "context": "The cluster is a free molecule that stands for one site of silicon nitride, with no lattice to hold it. The etchant is met in acid baths. Clusters and etchants are crossed systematically, so this needn't be a workable etch, and one step's rate isn't a film's etch rate.", "cluster_smiles": "N[Si:1](N)(N)[NH2:2]", "etchant_smiles": "[OH3+:3]", "numbered_atoms": "1 is the centre, 2 leaves it, and 3 or an atom like it attacks. Protons on N, O, S and halogens are free to move, so the names are of the starting forms.", "total_charge": 1, "method": {"search": "A learned potential (OrbMol-v2), with a correction for the solvent that we fitted to DFT, searched at random for the complexes, intermediates and saddles, with protons passing directly or by way of the other molecules. It kept only paths on which the named etchant breaks the named bond, though a water may bind the centre too, and which leave the cluster's other bonds whole. So an attack by another of the molecules, on another bond or on a capping group may be faster. Most of that search ran on a quicker network that we taught to copy the potential, which then refined the lowest. All structures are closed shells, so no path by way of radicals, or of the solid's own electrons and holes, was searched.", "structures_and_vibrations": "B3LYP-D4 in PySCF, in a C-PCM continuum of water with SMD's radii (but at least 2 Å for metals), then converged the lowest candidates, followed each saddle downhill to both its ends by relaxations in short steps, and gave the vibrations, by differences of its forces. Its basis is def2-SVP on H to F, and def2-TZVP on heavier atoms without the main groups' f functions, with diffuse functions on N, chalcogens and halogens. Every structure, vibration and energy here is from DFT or beyond. ", "energies": "Final energies are single points by PySCF, in the def2-TZVPD basis with density fitting, in SMD's continuum of water at 25 °C, with SMD18's radii for Br and I and at least 2 Å for each metal. Elements past Kr have def2's scalar-relativistic core potentials, and there is no other relativity, no spin–orbit coupling and no counterpoise correction. The second continuum is C-PCM, with 1.2 times the van der Waals radii (1.32 Å for H, and at least 2.4 Å for metals) and no surface tensions. The values in a vacuum are on the same structures. There most ions with two or more negative charges don't bind their last electrons, which only the basis holds in. CCSD(T) is a composite estimate of its basis limit in a vacuum, with ωB97M-V's solvation energy added: Hartree–Fock in quadruple zeta, MP2's correlation extrapolated from triple and quadruple zeta (both by PySCF), and Psi4's DLPNO-CCSD(T) less its local MP2 in triple zeta, with its normal cut-offs, but for a tight one on pairs and looser ones on triples. The bases are jun-cc-pV(n+d)Z for H, B to F and Al to Cl, cc-pwCVnZ for the d block, and aug-cc-pwCVnZ less its highest diffuse shell for the heavier p block, with core potentials from Cu on. The d block's outer cores and the heavier p block's d shells are correlated, and other cores are frozen. On 14 small reactions of ours, the local approximation was 0.014 eV (0.6% of their mean size) from canonical CCSD(T) on average, and at most 0.04 eV (3%), and bound every complex a little too weakly.", "charges_and_bond_orders": "Charges, Wiberg's bond orders (both in intrinsic atomic orbitals) and frontier levels are ωB97M-V's in SMD. Atoms are numbered by their lines in that point's own structure, and angles are in degrees.", "free_energies": "A free energy adds to each method's energy the zero-point and thermal terms of a rigid rotor and harmonic oscillator, with Grimme's free-rotor entropy for soft modes, at 1 mol/L. Each state is the lowest arrangement that was found for it, with no symmetry number or entropy of conformers, so values are for one bond. Changes of conformer and of hydrogen bonds, the moves of protons away from an intermediate's centre or within the reactants' and products' complexes, and a metal's uptake of water are all taken to be fast.", "barriers_and_rates": "The barrier is the largest rise in free energy along the path, from the separate reactants, their complex, or any intermediate that is reached before that rise's top. B3LYP-D4, with estimated thermal terms, judges which minima off the path are so reached. But where such a minimum seemed deep enough to raise the barrier, and its way in lay within about 30 kJ/mol of that top, ωB97M-V at 25 °C settles it for all methods. Every method's barrier is along the path that is lowest by ωB97M-V, which needn't be its own lowest. Rates are Eyring's, with no tunnelling or recrossing. The continuum is that of pure water at 25 °C at every temperature, which is a rough stand-in for a hot or concentrated bath, and its own entropy is counted in the energy. Bringing molecules together costs a gas's entropy here, so a barrier from the separate reactants probably grows too fast with temperature, by roughly 15 kJ/mol in 100 K, and these rates give no reliable activation energy."}, "known_errors": "These calculations missed their check against measurements, in every method. On 31 measured rates of molecules in water, ωB97M-V's barriers are 13 kJ/mol (17%) off on average, which is over a hundredfold in rate. It orders 49 of 53 clearly different pairs of molecules' rates rightly, but its differences are about as far off as the measured ones are large. Against 19 etch rates of Si, Ge and their compounds, each taken as one site's barrier, it's 27 kJ/mol (30%) off, and orders only 16 of 21 clear pairs rightly, so it doesn't predict selectivities. Its 22 activation energies are 30 kJ/mol (51%) too low on average. No molecule tested an oxidation, fluoride's attack on Si, or any bond of Si or Ge but Si–O, and nothing tested HfO₂, ZrO₂, a low-k film or any III–V compound but AlN. For Si–N bonds, ωB97M-V's barriers are 38 kJ/mol (40%) too low on average against six etch rates of silicon nitride, and they wrongly make it faster than silica in dilute HF. The continuum alone hydrates a small ion too weakly, so with few waters the separate reactants lie too high, by tens of kJ/mol where there are none, and the levels above them are too low. The barrier can still be much higher, with so little water to carry a proton or hydrate the group that leaves. Water's own path also runs in such a bath, so a barrier above water's doesn't mean that this etchant slows the step. In our own tests, three new searches in place of the one, with an earlier and less thorough way of following them up, moved 102 barriers by 4 kJ/mol (6%) on average, 13 of them by over 10, and by at most 26. Converging and vibrating the structures again in a triple-zeta basis on every atom moved 21 smaller cases' barriers by 1.2 kJ/mol (1.4%) on average, and by at most 4. The forces leave out the grid's response. Adding it, on a finer grid, moved 34 structures' free energies by 0.3 kJ/mol on average (0.4% of a typical barrier), and by at most 3.", "separate_reactants": {"about": "The zero of every level is the cluster alone at 1 mol/L, and the etchant together with its waters at 1 mol/L, each in the continuum.", "cluster": {"centre": "Si2", "centre's_charge": 1.73, "centre's_neighbours": [{"atoms": "Si2–N5", "group": "NH₂, which leaves", "length_ang": 1.724, "bond_order": 0.8, "charge": -1.06, "hydrogen_bonds_accepted": 0}, {"atoms": "Si2–N1", "group": "NH₂", "length_ang": 1.724, "bond_order": 0.8, "charge": -1.06, "hydrogen_bonds_accepted": 0, "angle_from_the_leaving_atom": 103}, {"atoms": "Si2–N3", "group": "NH₂", "length_ang": 1.724, "bond_order": 0.8, "charge": -1.06, "hydrogen_bonds_accepted": 0, "angle_from_the_leaving_atom": 103}, {"atoms": "Si2–N4", "group": "NH₂", "length_ang": 1.724, "bond_order": 0.8, "charge": -1.06, "hydrogen_bonds_accepted": 0, "angle_from_the_leaving_atom": 123}], "highest_filled_eV": -9.204, "lowest_empty_eV": 0.841}, "etchant_with_its_waters": {"molecules": "H₃O⁺", "highest_filled_eV": -15.674}}, "mechanism": "associative: the centre takes a new group, and the bond breaks afterwards", "lowest_path_found": [{"point": "the reactants' complex", "molecules": "SiH₉N₄⁺ + H₂O", "free_energy_at_25_C_kJ_per_mol": {"ωB97M-V": -95.4, "PBE0-D3(BJ)": -105.2, "r²SCAN-D4": -101.2, "LC-ωPBE-D3(BJ)": -103.7, "CCSD(T)": -93.8, "ωB97M-V in C-PCM": -114.6}, "energy_without_thermal_terms_by_ωB97M-V_kJ_per_mol": -130.9, "centre": "Si2", "centre's_charge": 1.79, "centre's_neighbours": [{"atoms": "Si2–N5", "group": "NH₂, which leaves", "length_ang": 1.715, "bond_order": 0.8, "charge": -1.03, "hydrogen_bonds_accepted": 1}, {"atoms": "Si2–N1", "group": "NH₂", "length_ang": 1.678, "bond_order": 0.91, "charge": -1.04, "hydrogen_bonds_accepted": 0, "angle_from_the_leaving_atom": 108}, {"atoms": "Si2–N3", "group": "NH₂", "length_ang": 1.691, "bond_order": 0.88, "charge": -1.05, "hydrogen_bonds_accepted": 0, "angle_from_the_leaving_atom": 126}, {"atoms": "Si2–N4", "group": "NH₃", "length_ang": 1.864, "bond_order": 0.52, "charge": -0.79, "hydrogen_bonds_accepted": 0, "angle_from_the_leaving_atom": 99}]}, {"point": "saddle 1", "what": "Between the two ends of its descents, Si2–O6 forms and H16 moves from O6 to N5.", "unstable_mode_per_cm": "1379i", "that_mode_mostly_changes": ["N5–H16", "O6–H16"], "free_energy_at_25_C_kJ_per_mol": {"ωB97M-V": -33.3, "PBE0-D3(BJ)": -45.9, "r²SCAN-D4": -47.3, "LC-ωPBE-D3(BJ)": -44.0, "CCSD(T)": -27.3, "ωB97M-V in C-PCM": -57.3}, "energy_without_thermal_terms_by_ωB97M-V_kJ_per_mol": -75.8, "centre": "Si2", "centre's_charge": 1.75, "centre's_neighbours": [{"atoms": "Si2–N5", "group": "NH₂, which leaves", "length_ang": 1.816, "bond_order": 0.59, "charge": -0.95, "hydrogen_bonds_accepted": 1}, {"atoms": "Si2–N1", "group": "NH₂", "length_ang": 1.7, "bond_order": 0.85, "charge": -1.04, "hydrogen_bonds_accepted": 0, "angle_from_the_leaving_atom": 114}, {"atoms": "Si2–N3", "group": "NH₃", "length_ang": 1.94, "bond_order": 0.47, "charge": -0.77, "hydrogen_bonds_accepted": 0, "angle_from_the_leaving_atom": 95}, {"atoms": "Si2–N4", "group": "NH₂", "length_ang": 1.702, "bond_order": 0.85, "charge": -1.04, "hydrogen_bonds_accepted": 0, "angle_from_the_leaving_atom": 115}, {"atoms": "Si2–O6", "group": "OH₂", "length_ang": 1.964, "bond_order": 0.38, "charge": -0.81, "hydrogen_bonds_accepted": 0, "angle_from_the_leaving_atom": 76}], "other_changing_bonds": [{"atoms": "N5–H16", "length_ang": 1.351, "bond_order": 0.38}, {"atoms": "O6–H16", "length_ang": 1.187, "bond_order": 0.44}]}, {"point": "intermediate 1", "what": "an adduct", "molecules": "SiH₁₁N₄O⁺", "free_energy_at_25_C_kJ_per_mol": {"ωB97M-V": -159.9, "PBE0-D3(BJ)": -165.0, "r²SCAN-D4": -166.9, "LC-ωPBE-D3(BJ)": -168.4, "CCSD(T)": -161.3, "ωB97M-V in C-PCM": -182.1}, "energy_without_thermal_terms_by_ωB97M-V_kJ_per_mol": -214.1, "note": "It's the same molecule as intermediate 2, but for its conformer and any protons away from the centre, with a like group named as the one that leaves. So no saddle need be crossed between them.", "centre": "Si2", "centre's_charge": 1.74, "centre's_neighbours": [{"atoms": "Si2–N5", "group": "NH₃, which leaves", "length_ang": 1.963, "bond_order": 0.44, "charge": -0.76, "hydrogen_bonds_accepted": 0}, {"atoms": "Si2–N1", "group": "NH₂", "length_ang": 1.719, "bond_order": 0.81, "charge": -1.05, "hydrogen_bonds_accepted": 0, "angle_from_the_leaving_atom": 91}, {"atoms": "Si2–N3", "group": "NH₃", "length_ang": 1.984, "bond_order": 0.44, "charge": -0.77, "hydrogen_bonds_accepted": 0, "angle_from_the_leaving_atom": 179}, {"atoms": "Si2–N4", "group": "NH₂", "length_ang": 1.719, "bond_order": 0.81, "charge": -1.05, "hydrogen_bonds_accepted": 0, "angle_from_the_leaving_atom": 91}, {"atoms": "Si2–O6", "group": "OH", "length_ang": 1.682, "bond_order": 0.68, "charge": -0.93, "hydrogen_bonds_accepted": 0, "angle_from_the_leaving_atom": 87}]}, {"point": "saddle 2", "what": "Between the two ends of its descents, Si2–N5 breaks.", "unstable_mode_per_cm": "132i", "that_mode_mostly_changes": ["Si2–N5"], "free_energy_at_25_C_kJ_per_mol": {"ωB97M-V": -124.0, "PBE0-D3(BJ)": -126.8, "r²SCAN-D4": -128.9, "LC-ωPBE-D3(BJ)": -127.0, "CCSD(T)": -119.9, "ωB97M-V in C-PCM": -150.3}, "energy_without_thermal_terms_by_ωB97M-V_kJ_per_mol": -165.4, "centre": "Si2", "centre's_charge": 1.82, "centre's_neighbours": [{"atoms": "Si2–N5", "group": "NH₃, which leaves", "length_ang": 2.838, "bond_order": 0.1, "charge": -0.85, "hydrogen_bonds_accepted": 0}, {"atoms": "Si2–N1", "group": "NH₂", "length_ang": 1.688, "bond_order": 0.88, "charge": -1.04, "hydrogen_bonds_accepted": 0, "angle_from_the_leaving_atom": 81}, {"atoms": "Si2–N3", "group": "NH₃", "length_ang": 1.875, "bond_order": 0.51, "charge": -0.78, "hydrogen_bonds_accepted": 0, "angle_from_the_leaving_atom": 168}, {"atoms": "Si2–N4", "group": "NH₂", "length_ang": 1.686, "bond_order": 0.85, "charge": -1.06, "hydrogen_bonds_accepted": 0, "angle_from_the_leaving_atom": 85}, {"atoms": "Si2–O6", "group": "OH", "length_ang": 1.643, "bond_order": 0.76, "charge": -0.91, "hydrogen_bonds_accepted": 0, "angle_from_the_leaving_atom": 77}]}, {"point": "the products' complex", "molecules": "SiH₇N₃O + NH₄⁺", "free_energy_at_25_C_kJ_per_mol": {"ωB97M-V": -146.8, "PBE0-D3(BJ)": -156.7, "r²SCAN-D4": -157.8, "LC-ωPBE-D3(BJ)": -153.6, "CCSD(T)": -145.3, "ωB97M-V in C-PCM": -173.6}, "energy_without_thermal_terms_by_ωB97M-V_kJ_per_mol": -188.8, "centre": "Si2", "centre's_charge": 1.8, "centre's_neighbours": [{"atoms": "Si2–N5", "group": "NH₄, which leaves", "length_ang": 3.806, "bond_order": 0, "charge": -0.61, "hydrogen_bonds_accepted": 0}, {"atoms": "Si2–N1", "group": "NH₂", "length_ang": 1.702, "bond_order": 0.84, "charge": -1.06, "hydrogen_bonds_accepted": 0}, {"atoms": "Si2–N3", "group": "NH₂", "length_ang": 1.707, "bond_order": 0.83, "charge": -1.06, "hydrogen_bonds_accepted": 0}, {"atoms": "Si2–N4", "group": "NH₂", "length_ang": 1.743, "bond_order": 0.72, "charge": -1.02, "hydrogen_bonds_accepted": 1}, {"atoms": "Si2–O6", "group": "OH", "length_ang": 1.662, "bond_order": 0.71, "charge": -0.92, "hydrogen_bonds_accepted": 0}]}], "barrier": {"at_25_C_kJ_per_mol": {"ωB97M-V": 62.1, "PBE0-D3(BJ)": 59.3, "r²SCAN-D4": 53.8, "LC-ωPBE-D3(BJ)": 59.7, "CCSD(T)": 66.4, "ωB97M-V in C-PCM": 57.4}, "range_over_the_methods_kJ_per_mol": 12.6, "that_range_as_percent_of_ωB97M-V's_barrier": 20, "by_ωB97M-V_it_runs": "from the reactants' complex to saddle 1", "its_parts_by_ωB97M-V_kJ_per_mol": {"energy_in_a_vacuum": 29.7, "the_continuum": 25.5, "zero_point_energy": -3.2, "thermal_enthalpy": -5.8, "minus_T_times_entropy": 16.0}, "the_same_rise_by_the_structures'_B3LYP-D4_kJ_per_mol": 78.7}, "rates": [{"celsius": 25, "barrier_by_ωB97M-V_kJ_per_mol": 62.1, "log10_of_the_rate_per_second_with_1_mol_per_L_of_etchant": {"ωB97M-V": 1.9, "PBE0-D3(BJ)": 2.4, "r²SCAN-D4": 3.4, "LC-ωPBE-D3(BJ)": 2.3, "CCSD(T)": 1.2, "ωB97M-V in C-PCM": 2.7}, "log10_of_the_dilute_rate_constant_from_the_separate_reactants_by_ωB97M-V_L_per_mol_s": "so high that the reactants' meeting would limit it"}, {"celsius": 80, "barrier_by_ωB97M-V_kJ_per_mol": 64.4, "log10_of_the_rate_per_second_with_1_mol_per_L_of_etchant": {"ωB97M-V": 3.3, "PBE0-D3(BJ)": 3.8, "r²SCAN-D4": 4.6, "LC-ωPBE-D3(BJ)": 3.7, "CCSD(T)": 2.7, "ωB97M-V in C-PCM": 4.0}}, {"celsius": 160, "barrier_by_ωB97M-V_kJ_per_mol": 67.8, "log10_of_the_rate_per_second_with_1_mol_per_L_of_etchant": {"ωB97M-V": 4.8, "PBE0-D3(BJ)": 5.1, "r²SCAN-D4": 5.8, "LC-ωPBE-D3(BJ)": 5.1, "CCSD(T)": 4.3, "ωB97M-V in C-PCM": 5.4}}], "another_path": {"mechanism": "associative: the centre takes a new group, and the bond breaks afterwards", "points": ["the reactants' complex", {"point": "saddle 3", "what": "Between the two ends of its descents, Si2–O6 forms and H9 moves from O6 to N3.", "unstable_mode_per_cm": "1374i", "that_mode_mostly_changes": ["N3–H9", "O6–H9"], "free_energy_at_25_C_kJ_per_mol": {"ωB97M-V": -32.8, "PBE0-D3(BJ)": -45.3, "r²SCAN-D4": -46.7, "LC-ωPBE-D3(BJ)": -43.4, "CCSD(T)": -26.8, "ωB97M-V in C-PCM": -56.7}, "energy_without_thermal_terms_by_ωB97M-V_kJ_per_mol": -75.7, "centre": "Si2", "centre's_charge": 1.75, "centre's_neighbours": [{"atoms": "Si2–N5", "group": "NH₂, which leaves", "length_ang": 1.702, "bond_order": 0.85, "charge": -1.04, "hydrogen_bonds_accepted": 0}, {"atoms": "Si2–N1", "group": "NH₂", "length_ang": 1.7, "bond_order": 0.85, "charge": -1.04, "hydrogen_bonds_accepted": 0, "angle_from_the_leaving_atom": 130}, {"atoms": "Si2–N3", "group": "NH₂", "length_ang": 1.815, "bond_order": 0.59, "charge": -0.95, "hydrogen_bonds_accepted": 1, "angle_from_the_leaving_atom": 115}, {"atoms": "Si2–N4", "group": "NH₃", "length_ang": 1.94, "bond_order": 0.47, "charge": -0.77, "hydrogen_bonds_accepted": 0, "angle_from_the_leaving_atom": 93}, {"atoms": "Si2–O6", "group": "OH₂", "length_ang": 1.965, "bond_order": 0.38, "charge": -0.81, "hydrogen_bonds_accepted": 0, "angle_from_the_leaving_atom": 93}], "other_changing_bonds": [{"atoms": "N3–H9", "length_ang": 1.351, "bond_order": 0.38}, {"atoms": "O6–H9", "length_ang": 1.186, "bond_order": 0.44}]}, {"point": "intermediate 2", "what": "an adduct", "molecules": "SiH₁₁N₄O⁺", "free_energy_at_25_C_kJ_per_mol": {"ωB97M-V": -159.7, "PBE0-D3(BJ)": -164.8, "r²SCAN-D4": -166.7, "LC-ωPBE-D3(BJ)": -168.1, "CCSD(T)": -161.1, "ωB97M-V in C-PCM": -181.9}, "energy_without_thermal_terms_by_ωB97M-V_kJ_per_mol": -214.2, "note": "It's the same molecule as intermediate 1, but for its conformer and any protons away from the centre, with a like group named as the one that leaves. So no saddle need be crossed between them.", "centre": "Si2", "centre's_charge": 1.74, "centre's_neighbours": [{"atoms": "Si2–N5", "group": "NH₂, which leaves", "length_ang": 1.719, "bond_order": 0.81, "charge": -1.05, "hydrogen_bonds_accepted": 0}, {"atoms": "Si2–N1", "group": "NH₂", "length_ang": 1.719, "bond_order": 0.81, "charge": -1.05, "hydrogen_bonds_accepted": 0, "angle_from_the_leaving_atom": 126}, {"atoms": "Si2–N3", "group": "NH₃", "length_ang": 1.985, "bond_order": 0.44, "charge": -0.77, "hydrogen_bonds_accepted": 0, "angle_from_the_leaving_atom": 90}, {"atoms": "Si2–N4", "group": "NH₃", "length_ang": 1.963, "bond_order": 0.44, "charge": -0.76, "hydrogen_bonds_accepted": 0, "angle_from_the_leaving_atom": 91}, {"atoms": "Si2–O6", "group": "OH", "length_ang": 1.682, "bond_order": 0.68, "charge": -0.93, "hydrogen_bonds_accepted": 0, "angle_from_the_leaving_atom": 117}]}, "intermediate 1", "saddle 2", "the products' complex"], "barrier_at_25_C_kJ_per_mol": {"ωB97M-V": 62.7, "PBE0-D3(BJ)": 59.9, "r²SCAN-D4": 54.4, "LC-ωPBE-D3(BJ)": 60.3, "CCSD(T)": 67.0, "ωB97M-V in C-PCM": 57.9}}, "net_reaction": {"about": "That bond's reaction with the neutral reagent, between separate molecules in the continuum with no explicit water, each at 1 mol/L but for water, which is pure. Against eight measured equilibria, ωB97M-V's net reactions are 28 kJ/mol (109%) too favourable for the four in which HF replaces a borate's OH, and 6 (47%) off on average for the rest.", "smiles": "N[Si](N)(N)N + O >> N + N[Si](N)(N)O", "free_energy_at_25_C_kJ_per_mol": {"ωB97M-V": -51.2, "PBE0-D3(BJ)": -48.8, "r²SCAN-D4": -53.6, "LC-ωPBE-D3(BJ)": -48.7, "CCSD(T)": -50.5, "ωB97M-V in C-PCM": -54.9}, "energy_without_thermal_terms_by_ωB97M-V_kJ_per_mol": -41.9}, "other_saddles_or_held_points": {"about": "These are the structures' own B3LYP-D4 energies, with no thermal terms, above the reactants' complex. None is on the paths above.", "list": [{"between": ["the reactants' complex", "an adduct"], "is_a_saddle": true, "energy_kJ_per_mol": 74.2, "changing_bonds_ang": ["Si–O 2.24"]}, {"between": ["intermediate 1", "an adduct"], "is_a_saddle": true, "energy_kJ_per_mol": 89.1, "changing_bonds_ang": ["N–H 1.47", "O–H 1.12"]}, {"between": ["intermediate 1", "an adduct"], "is_a_saddle": true, "energy_kJ_per_mol": 89.1, "changing_bonds_ang": ["N–H 1.47", "O–H 1.12"]}]}, "starts_in_the_search": 15090, "series": ["Si–NH₂, with NH₂ or OH on the centre, in which what changes is the number of OH groups on the centre", "Si–NH₂, with NH₂ or F on the centre, in which what changes is the number of F groups on the centre", "Si–NH₂, with NH₂ or NHSiH₃ on the centre, in which what changes is the number of NHSiH₃ groups on the centre", "Si(NH₂)₃ bound to N, in which what changes is the group that leaves", "Si(NH₂)₃–NH₂ with each etchant"], "structures_ang": {"the separate cluster": ["N -1.198 -1.166 0.421", "Si 0.000 -0.001 -0.001", "N 0.064 1.573 0.702", "N -0.334 0.322 -1.661", "N 1.466 -0.730 0.536", "H -1.166 -1.616 1.333", "H -2.162 -1.032 0.125", "H -0.646 2.262 0.464", "H 0.356 1.682 1.670", "H -0.529 -0.448 -2.296", "H 0.169 1.063 -2.143", "H 2.333 -0.197 0.517", "H 1.647 -1.711 0.332"], "the reactants' complex": ["N -1.161 -0.060 -1.501", "Si 0.203 -0.407 -0.586", "N 1.054 -1.693 -1.279", "N -0.206 -1.130 1.082", "N 0.884 1.081 -0.073", "O -1.170 2.380 1.508", "H -1.691 0.802 -1.400", "H -1.644 -0.757 -2.061", "H 1.751 -2.222 -0.758", "H 1.261 -1.695 -2.277", "H -0.741 -2.005 1.004", "H -0.770 -0.484 1.651", "H 1.662 1.050 0.589", "H 1.104 1.760 -0.805", "H -0.439 1.986 0.975", "H -0.729 2.750 2.288", "H 0.630 -1.353 1.643"], "saddle 1": ["N 1.407 0.974 0.616", "Si 0.086 0.181 -0.101", "N 0.779 -1.576 0.345", "N -0.187 -0.257 -1.724", "N -1.373 0.054 0.972", "O -0.823 1.908 -0.319", "H 2.248 0.501 0.934", "H 1.516 1.982 0.573", "H 0.973 -1.669 1.349", "H 0.117 -2.324 0.109", "H 0.169 -1.116 -2.136", "H -0.497 0.402 -2.431", "H -1.211 -0.004 1.980", "H -2.077 -0.641 0.712", "H 1.655 -1.800 -0.141", "H -1.508 1.279 0.418", "H -1.275 2.106 -1.156"], "intermediate 1": ["N 0.857 0.942 -1.077", "Si -0.032 0.068 0.107", "N -1.553 -0.089 -1.158", "N -0.021 -1.640 0.301", "N 1.447 0.246 1.384", "O -0.952 0.961 1.195", "H 0.548 1.068 -2.036", "H 1.832 1.203 -0.967", "H -2.366 -0.555 -0.741", "H -1.307 -0.632 -1.993", "H -0.582 -2.277 -0.257", "H 0.682 -2.140 0.837", "H -1.871 1.162 0.972", "H 2.311 -0.210 1.073", "H 1.212 -0.158 2.296", "H -1.883 0.822 -1.494", "H 1.679 1.229 1.558"], "saddle 2": ["N 0.738 0.660 -1.249", "Si -0.395 -0.067 -0.230", "N -1.851 -0.073 -1.413", "N -0.103 -1.688 0.130", "N 1.641 0.484 1.667", "O -1.211 0.712 0.964", "H 0.458 1.223 -2.049", "H 1.675 0.892 -0.933", "H -2.674 -0.520 -0.991", "H -1.649 -0.592 -2.276", "H 0.647 -2.207 -0.322", "H -0.378 -2.100 1.018", "H -0.648 0.940 1.721", "H 2.418 -0.020 1.234", "H 1.504 0.051 2.584", "H -2.148 0.870 -1.698", "H 1.977 1.434 1.843"], "the products' complex": ["N 0.921 -0.196 1.516", "Si -0.374 0.629 0.781", "N -0.651 2.022 1.728", "N 0.077 0.731 -0.899", "N 0.583 -1.831 -1.961", "O -1.843 -0.135 0.630", "H 1.407 -0.958 1.050", "H 1.006 -0.260 2.528", "H 0.125 2.604 2.035", "H -1.496 2.575 1.604", "H -0.643 1.100 -1.523", "H 0.942 1.242 -1.085", "H 0.390 -0.850 -1.563", "H 1.578 -2.061 -1.862", "H 0.330 -1.863 -2.956", "H 0.027 -2.529 -1.453", "H -2.382 -0.219 1.430"], "saddle 3": ["N -0.210 -0.986 1.513", "Si -0.092 0.074 0.190", "N 1.596 0.290 -0.443", "N -0.575 -1.309 -1.081", "N -1.232 1.167 -0.447", "O 0.694 1.437 1.368", "H -0.080 -0.672 2.469", "H -0.590 -1.926 1.457", "H 1.536 1.180 0.572", "H 2.237 -0.502 -0.353", "H -0.507 -0.982 -2.051", "H -1.533 -1.657 -0.957", "H -1.952 0.896 -1.111", "H -1.419 2.076 -0.035", "H 1.687 0.680 -1.384", "H 0.398 2.359 1.302", "H 0.042 -2.126 -1.009"], "intermediate 2": ["N 0.118 1.553 0.594", "Si 0.095 -0.076 0.047", "N -1.614 -0.374 1.012", "N 1.806 0.188 -0.878", "N -0.632 -0.631 -1.409", "O 0.895 -1.217 0.988", "H 0.801 2.238 0.283", "H -0.654 1.997 1.082", "H -1.946 -1.342 0.937", "H -2.371 0.218 0.654", "H 2.143 -0.680 -1.306", "H 2.542 0.493 -0.233", "H -0.175 -0.581 -2.315", "H -1.627 -0.807 -1.509", "H -1.540 -0.171 2.015", "H 0.398 -1.696 1.665", "H 1.762 0.887 -1.627"]}, "run_times": ["search by a learned potential (OrbMol-v2) plus a model of solvation, 3 runs (12 to 17 atoms): 99 to 908 s each on 16 vCPUs (AMD EPYC, Intel Xeon).", "convergence of saddles, with the descents to their ends, by B3LYP-D4 in C-PCM water, in PySCF, 6 runs (17 atoms): 110 to 412 s each on 4 vCPUs (AMD EPYC, Intel Xeon).", "relaxation of the lowest candidates by B3LYP-D4 in C-PCM water, in PySCF, 9 runs (3 to 17 atoms): 15 to 307 s each on 4 vCPUs (AMD EPYC, Intel Xeon).", "vibrations by B3LYP-D4 in C-PCM water, in PySCF, 7 runs (17 atoms): 124 to 250 s each on 16 vCPUs (AMD EPYC, Intel Xeon).", "def2-TZVPD single points in PySCF, in four functionals in SMD water, and in ωB97M-V also in C-PCM and a vacuum, 15 runs (3 to 17 atoms): 14 to 279 s each on 4 vCPUs (AMD EPYC, Intel Xeon).", "vibrations by B3LYP-D4 in C-PCM water, in PySCF, 5 runs (3 to 13 atoms): 7 to 191 s each on 4 vCPUs (AMD EPYC, Intel Xeon).", "search by a learned potential (OrbMol-v2) plus a model of solvation, 3 runs (3 to 4 atoms): 10 to 19 s each on 4 vCPUs (AMD EPYC)."]}